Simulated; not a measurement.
{"kind": "the pinning of a ferroelectric domain wall by a point defect", "material": "HfO₂", "phase": "the polar orthorhombic phase (Pca2₁), with its long axis a, its polar and spacer layers of oxygen stacked along b, and its polar axis c. Its non-polar parent is taken as the cubic fluorite", "condition": "on its own relaxed lattice", "wall": "head-to-tail 90° wall on (011), a twin that exchanges b and c, by the operation (a,c,b)", "domains": "B is A under the operation (a,c,b) about a cation's site of the cubic fluorite. The tetragonal pattern is the oxygen columns' alternating shift along a.", "route": "As the wall moves, each oxygen stays within its own tetrahedron of cations.", "defect": "a vacancy of O, with a charge of +2", "site": "at (0.25, 0.75, 0.75) of the non-polar parent's cell. The oxygen's site has 3 cation neighbours in A and 3 in B", "method": "Plane-wave PAW DFT at 0 K, with no applied field and no zero-point energy, in our DFT code, whose builds are named with the runs below. The main method is r²SCAN+rVV10, on whose forces the structures were relaxed. The periodic cell has 264 sites and two walls, and is 39 Å long. Its vectors are held at the clean cell's, midway through a step. The defect repeats every 8.8 Å along the wall, one to 74 Å², and every energy is for that area. A uniform background balances its charge, with no correction. Its images make a charged sheet, whose field can attract a wall that is more polarisable than a domain. One wall was put at 4 places, 3.6 Å apart. At each, the defect began on its own site, wherever the switching had carried that, and its diffusion wasn't searched. Deep in a domain the defect lies 11.3 Å or more from either wall. Each time DFT relaxed it, the learned potential PET-MAD then relaxed 11 shaken copies, and DFT tried the lowest other forms that it found, and those from the wall's other places, if any. PET-MAD also relaxed up to 23 starts each time with one nearby oxygen moved by about 1 Å. DFT tried up to three low forms from those, and any like forms from the other places, short of a hop, which lowered none of the structures. Switching carries the defect along, and a wall that leaves it behind wasn't calculated. A wall's stated distance leaves out any slide or lean of under a fifth of a step. At its lowest place, the host's moves and any empty site count from a clean cell whose wall lies only about there, which can shift them by 0.1 Å or more. A climbing elastic band joins each place to the next. It began on the clean wall's path, and on another too where PET-MAD found a lower one from other orders of the moving rows. The values in r²SCAN, PBEsol, LDA and HSE06 are single points on the main method's structures, stretched to each one's own lattice, which tend to agree better than separate relaxations would. Our DFT code's energies are on a shifted 2×2×1 k-mesh, at a cutoff of 540 eV (510 in HSE06). Its search for lower electronic states was on for each of those points, which were closed shells, without spin.", "numerical_checks": "For 55 cases in AlN, GaN and ZnO, a cell of 1.5 or 2 times the area, with longer columns, changed 54 bindings by 0.012 eV on average (7% of their mean size, and 0.15 eV at most, though some under 0.04 eV rose by half or more), and one by 0.22 eV, or 46% (GaN's N vacancy with a charge of +3, which took another form in the wider cell). But the barrier through the defect, less the clean wall's, fell in 46 of the 47 that have one, on average by about 100% of its mean size, and in nine enough to change its sign. For three defects in PbTiO₃, at 2.25 times the area, those two changes were 27% and 87%. For six at HfO₂'s Pbca wall, at twice the area, they were 7% and 104%, and for a charged vacancy the second changed sign. At another of HfO₂'s (010) walls three bindings fell by 8 to 38%, most for a charged vacancy that had held the wall partway through a step. So barriers, and such bindings, hold only for the cell that is named. Other walls of fluorites, and the niobates, hadn't been compared so. In 16 cases VASP's bindings on the same structures differed by 4% on average. Three times as many shaken copies changed none of 15 defects in AlN, HfO₂ and PbTiO₃ by over 1 meV, but shakes can miss a lower form altogether. Only fluorites can have had such starts, and the method says if they did. ", "series": ["The head-to-tail 90° wall on (011), a twin that exchanges b and c, by the operation (a,c,b), moving so that each oxygen stays within its own tetrahedron of cations, in HfO₂, on its own relaxed lattice, with a defect at (0.25, 0.75, 0.75) of the non-polar parent's cell, in a supercell of 264 sites, changing the defect", "The head-to-tail 90° wall on (011), a twin that exchanges b and c, by the operation (a,c,b), moving so that each oxygen stays within its own tetrahedron of cations, with a vacancy of O, with a charge of +2, at (0.25, 0.75, 0.75) of the non-polar parent's cell, in a supercell of 264 sites, changing the crystal"], "lab_check": "No measured wall energy, barrier or binding energy was found for HfO₂ or ZrO₂, so these values are unchecked. Of the first twelve 180° walls calculated in Hf₀.₅Zr₀.₅O₂, the main method's lowest is the one that is locally Pbca, which is the one that has been imaged (PMC8814215). That is a weak test, since earlier calculations agree. A preprint's line scans find more La at two of HfO₂'s walls than in the domains (arXiv:2603.15041), and our mark, set beforehand, was that La paired with a vacancy binds by over 0.05 eV at more than half of the walls. It does so at four of the six that were calculated, one of them by only 0.07 eV, and the other two give no binding, since the vacancy hops. That too is weak, as it tests only a sign, and our rule for telling a hop was settled after those runs.", "doubts": ["Some of these results are doubtful; see the notes after them."], "frame": "The wall lies in the xy plane, with the domain A above it and B below, and a step moves it upwards, so that B grows. From the non-polar parent, A's cations are shifted against its anions towards +x, and B's towards −x, and at a 90° wall both towards +z as well. A row is a line of atoms along x.", "meanings": "The binding energy is how far the lowest of the wall's places lies below the defect deep in the domain that it prefers. It's about zero or negative for a defect that repels the wall. It's counted from the named site, and another may be far lower even in a domain.", "binding_energy_eV": {"r²SCAN+rVV10": 0.872, "r²SCAN": 0.809, "PBEsol": 0.801, "LDA": 0.869, "HSE06": 0.795}, "energy_deep_in_B_less_that_deep_in_A_eV": {"r²SCAN+rVV10": 0.0, "r²SCAN": 0.0, "PBEsol": 0.0, "LDA": 0.0, "HSE06": 0.001}, "clean_wall's_barrier_eV": {"r²SCAN+rVV10": 0.069, "r²SCAN": 0.064, "PBEsol": 0.079, "LDA": 0.088, "HSE06": 0.06}, "agreement": "The methods agree on the sign of the defect's binding energy to the wall, and span 9% of the largest value.", "as_the_wall_passes": {"states": ["defect deep in A", "wall 0.6 Å below the defect", "defect deep in B"], "energies_eV": {"r²SCAN+rVV10": [0.0, -0.872, 0.0], "r²SCAN": [0.0, -0.809, 0.0], "PBEsol": [0.0, -0.801, 0.0], "LDA": [0.0, -0.869, 0.0], "HSE06": [0.0, -0.795, 0.001]}}, "in_r²SCAN+rVV10": {"clean_wall_energy_mJ_per_m2": 348, "single_domain": {"lattice_Å": {"a": 5.231, "b": 5.018, "c": 5.043}, "change_of_polarisation_as_the_wall_passes_by_Berry_phases_µC_per_cm2": 76.6}, "deep_in_A": {"a vacancy of O": {"distances_of_the_nearest_counter_ions_from_the_empty_site_Å": [2.28, 2.35, 2.37, 3.25]}, "furthest_move_of_a_host_atom": "O, by 0.34 Å"}, "deep_in_B": {"a vacancy of O": {"distances_of_the_nearest_counter_ions_from_the_empty_site_Å": [2.27, 2.35, 2.37, 3.25]}, "furthest_move_of_a_host_atom": "O, by 0.34 Å"}, "at_the_lowest_of_the_wall's_places": {"a vacancy of O": {"distances_of_the_nearest_counter_ions_from_the_empty_site_Å": [2.26, 2.32, 2.55, 2.88]}, "furthest_move_of_a_host_atom": "O, by 0.42 Å"}}, "from_the_last_filled_level_to_the_first_empty_one_on_the_k-mesh_deep_in_A_deep_in_B_and_at_the_lowest_place_eV": {"about": "The charged sheet bends the bands across this cell, which can narrow these by 1 eV or more, and in a squat cell its images can widen them. So they're neither the crystal's gap nor a lone defect's level.", "r²SCAN+rVV10": [3.32, 3.32, 3.63], "HSE06": [4.34, 4.35, 4.67], "with_the_walls_and_no_defect": {"r²SCAN+rVV10": 4.98, "HSE06": 6.11}}, "structure_in_r²SCAN+rVV10": {"about": "The atoms within 3.9 Å of the defect at the lowest of the wall's places, in Å from it.", "atoms": ["O -1.459 0.455 -1.479", "Hf 0.241 -0.679 2.139", "Hf -0.089 -1.137 -2.018", "O -1.424 0.652 1.763", "O 1.457 1.023 1.701", "O 0.148 2.459 -0.437", "O 0.093 -2.481 -0.438", "Hf -1.748 1.856 0.075", "O 1.829 -1.529 1.274", "Hf 2.077 1.988 0.049", "O -1.352 -1.935 1.720", "O 2.196 0.916 -1.785", "O 1.939 -1.701 -2.162", "O 0.156 0.290 -3.472", "O -1.881 -2.074 -2.083", "O -3.465 0.400 0.206", "O 3.674 0.391 0.184", "Hf -3.226 -0.960 1.817", "Hf -3.418 -0.678 -1.619", "Hf 1.913 -3.356 0.058", "O 0.153 0.425 3.853"]}, "notes_on_the_results": {"doubts": ["The potential steps by 0.10 V at the wall, and the periodic cell distorts that, which can move this charged defect's energies by about 0.10 eV.", "From 1 of its places the wall left the range, or distant rows reversed, with a fall below the lowest place that counts.", "At 2 of its places the flat wall was no minimum, and all or part of it moved with no barrier."]}, "run_times": ["r²SCAN+rVV10 relaxation of the unit cell in our DFT code, with starts or steps proposed by the learned potential PET-MAD, and its Berry phases (12 atoms): 73 s on 8 vCPUs (AMD EPYC).", "r²SCAN+rVV10 relaxations and elastic bands of a clean wall in our DFT code, with starts or steps proposed by the learned potential PET-MAD (132 atoms): 3,622 s on 8 vCPUs (AMD EPYC).", "r²SCAN+rVV10 single points in our DFT code, with a search for lower electronic states (132 atoms): 1,053 s on 8 vCPUs (AMD EPYC).", "r²SCAN+rVV10 relaxations and elastic bands of the clean wall in the defect's cell, in our DFT code, with starts or steps proposed by the learned potential PET-MAD (264 atoms): 4,125 s on 32 vCPUs (AMD EPYC).", "r²SCAN+rVV10 relaxations of the defect with the wall at one place, in our DFT code, with starts or steps proposed by the learned potential PET-MAD, 6 runs (263 atoms): 702 to 1,423 s each on 16 vCPUs (AMD EPYC, Intel Xeon).", "r²SCAN+rVV10 relaxations in our DFT code, where the defect's forms at the wall's places differed, from each other's (263 atoms): 3,988 s on 16 vCPUs (AMD EPYC).", "a search by the learned potential PET-MAD for forms of the defect with one anion moved far, and r²SCAN+rVV10 relaxations in our DFT code of any low ones, 6 runs: 317 to 437 s each on 16 vCPUs (Intel Xeon).", "r²SCAN+rVV10 single points in our DFT code, with a search for lower electronic states, 2 runs (263 to 264 atoms): 1,730 to 2,126 s each on 16 vCPUs (AMD EPYC, Intel Xeon).", "r²SCAN relaxation of the unit cell in our DFT code, with starts or steps proposed by the learned potential PET-MAD, and its Berry phases (12 atoms): 61 s on 8 vCPUs (AMD EPYC).", "r²SCAN single points in our DFT code, with a search for lower electronic states, 2 runs (263 to 264 atoms): 1,419 to 1,973 s each on 16 vCPUs (AMD EPYC).", "PBEsol relaxation of the unit cell in our DFT code, with starts or steps proposed by the learned potential PET-MAD, and its Berry phases (12 atoms): 63 s on 8 vCPUs (AMD EPYC).", "PBEsol single points in our DFT code, with a search for lower electronic states, 2 runs (263 to 264 atoms): 427 to 509 s each on 16 vCPUs (AMD EPYC).", "LDA relaxation of the unit cell in our DFT code, with starts or steps proposed by the learned potential PET-MAD, and its Berry phases (12 atoms): 55 s on 8 vCPUs (AMD EPYC).", "LDA single points in our DFT code, with a search for lower electronic states, 2 runs (263 to 264 atoms): 497 to 508 s each on 16 vCPUs (AMD EPYC, Intel Xeon).", "HSE06 relaxation of the unit cell in our DFT code, with starts or steps proposed by the learned potential PET-MAD (12 atoms): 63 s on 8 vCPUs (AMD EPYC).", "HSE06 single points in our DFT code, with a search for lower electronic states (264 atoms): 263 s on one H100.", "HSE06 single points in our DFT code, with a search for lower electronic states (263 atoms): 4,818 s on 32 vCPUs (AMD EPYC)."]}